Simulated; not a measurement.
{"conductor": "CoSi2 (fluorite)", "space_group": "Fm-3m (225)", "shape": "a free-standing (111) film with both faces ending in Si that, as cut, lies 0.77 Å above the next layer, of Co", "atoms_in_the_bare_cut's_repeat": "CoSi2", "nominal_thickness_nm_at_r²SCAN's_lattice": 0.31, "series": ["The (111) films of CoSi2 (fluorite) with both faces ending in Si that, as cut, lies 0.77 Å above the next layer, of Co"], "about": "The ballistic conductance counts the channels that are open along the current, with the atoms at rest. It's the most that this perfect periodic structure could pass, with ideal contacts, and isn't a resistivity: a real line conducts far less once it's longer than a mean free path, and roughness can scatter its surface's states most.", "method": "Plane-wave PAW DFT in VASP, in r²SCAN, PBEsol and RPBE, at 450 eV, with the datasets Si and Co, about 15 Å of vacuum and no dipole correction. The structure is r²SCAN's, and in PBEsol and RPBE it's scaled evenly to that method's own bulk volume, without being relaxed again. The self-consistent run, which gives the work function, has a Gaussian smearing of 0.06 eV, and k-points that span 60 Å or more. In its fixed potential we took the bands and their slopes at 565 k-points in r²SCAN, on a mesh that is 4 times as fine near the Fermi level. Our own script then continued each level linearly across its cell of that mesh, found the chemical potential at 300 K, and averaged the number of open channels over the electrons' energies. The bulk's values are calculated likewise, along the same direction. The nominal thickness is that of a layer that holds the conductor's atoms at the bulk's mean volume for an atom. The excess energy is at 0 K, over as much of the bulk crystal as its atoms make. 1 fΩ m² is 10⁻¹⁵ Ω m², and one quantum is 77.5 µS.", "structure_found_by": "It's a flat cut through the crystal. It keeps r²SCAN's bulk lattice along its plane, in the shortest repeat. PBEsol relaxed all its atoms, both as cut and from a shaken start with no symmetry. The shaken one ended no lower, to within 4 meV, so r²SCAN then relaxed the other. Longer repeats and other packings weren't searched, so it needn't be the lowest form, and a real film might reconstruct or break up. r²SCAN's relaxation has 0.1 eV of smearing, and k-points that span 40 Å or more. With those it also tried a start with parallel moments. No moment of 0.1 μB stayed that lowers the cell by 3 meV, so the final runs start with no spin.", "tests": "Our sums gave free electrons' exact conductance within 1% in one, two and three dimensions, but they can miscount at a node or a small gap, usually upwards, unless the mesh there is very fine. Several metals' bulk conductances are within about 1% of those that a second code, our DFT code, gave by another method, and CoSi's and CuAl2's within 3%. A finer mesh moved most tested bulks' by at most about 1%. In seven films, of Cu, Ru, Mo, NiAl, MoP, CoSi and NbAs, a cutoff of 600 eV, 5 Å more vacuum, denser k-points or a finer mesh for the bands moved r²SCAN's conductance by at most 1.1%, its excess energy by 0.4% and its work function by 0.03 eV (0.7%). ", "lab_check": "The conductance hasn't been checked against measurements. The work functions missed our check, on 24 clean faces of ten elements, in films of 1.5 nm or more, against Derry, Kern and Worth's recommended values (as arXiv:1902.07811 quotes them). On average r²SCAN's were 0.28 eV (5.9%) off, PBEsol's 0.20 eV (4.2%) and RPBE's 0.41 eV (8.7%), mostly too low, where our mark was 5%. Their changes between faces were 38 to 43% off, against a mark of 35%, though about 89% had the right sign.", "results": {"r²SCAN": {"ballistic_conductance_along": {"[10-1]": {"in_quanta_of_2e2_over_h_per_nm_of_width": 4.43, "per_area_of_the_cross_section_per_fOhm_m2": 1.12, "the_bulk's_per_fOhm_m2": 0.799, "over_the_bulk's": 1.4, "quanta_with_the_chemical_potential_shifted_by_eV": {"-0.2": 4.94, "-0.1": 4.7, "+0.1": 4.17, "+0.2": 3.92}, "conductivity_over_the_bulk's_if_all_states_had_one_lifetime": 1.52}, "[1-21]": {"in_quanta_of_2e2_over_h_per_nm_of_width": 4.42, "per_area_of_the_cross_section_per_fOhm_m2": 1.12, "the_bulk's_per_fOhm_m2": 0.812, "over_the_bulk's": 1.38, "quanta_with_the_chemical_potential_shifted_by_eV": {"-0.2": 4.99, "-0.1": 4.71, "+0.1": 4.15, "+0.2": 3.88}, "conductivity_over_the_bulk's_if_all_states_had_one_lifetime": 1.52}}, "density_of_states_at_the_chemical_potential_per_eV_and_atom_of_the_conductor": 0.388, "the_bulk's_density_of_states": 0.32, "work_function_eV": 4.96, "excess_energy_eV_per_atom": 0.788, "excess_energy_per_nominal_surface_J_m2": 1.55}, "PBEsol": {"lengths_scaled_by": 0.9999, "ballistic_conductance_along": {"[10-1]": {"in_quanta_of_2e2_over_h_per_nm_of_width": 4.43, "per_area_of_the_cross_section_per_fOhm_m2": 1.12, "the_bulk's_per_fOhm_m2": 0.804, "over_the_bulk's": 1.39, "quanta_with_the_chemical_potential_shifted_by_eV": {"-0.2": 4.95, "-0.1": 4.7, "+0.1": 4.15, "+0.2": 3.88}, "conductivity_over_the_bulk's_if_all_states_had_one_lifetime": 1.5}, "[1-21]": {"in_quanta_of_2e2_over_h_per_nm_of_width": 4.41, "per_area_of_the_cross_section_per_fOhm_m2": 1.11, "the_bulk's_per_fOhm_m2": 0.819, "over_the_bulk's": 1.36, "quanta_with_the_chemical_potential_shifted_by_eV": {"-0.2": 5.0, "-0.1": 4.71, "+0.1": 4.12, "+0.2": 3.84}, "conductivity_over_the_bulk's_if_all_states_had_one_lifetime": 1.5}}, "density_of_states_at_the_chemical_potential_per_eV_and_atom_of_the_conductor": 0.405, "the_bulk's_density_of_states": 0.337, "work_function_eV": 4.91, "excess_energy_eV_per_atom": 0.826, "excess_energy_per_nominal_surface_J_m2": 1.62}, "RPBE": {"lengths_scaled_by": 1.0134, "ballistic_conductance_along": {"[10-1]": {"in_quanta_of_2e2_over_h_per_nm_of_width": 4.37, "per_area_of_the_cross_section_per_fOhm_m2": 1.09, "the_bulk's_per_fOhm_m2": 0.783, "over_the_bulk's": 1.39, "quanta_with_the_chemical_potential_shifted_by_eV": {"-0.2": 4.92, "-0.1": 4.66, "+0.1": 4.09, "+0.2": 3.81}, "conductivity_over_the_bulk's_if_all_states_had_one_lifetime": 1.49}, "[1-21]": {"in_quanta_of_2e2_over_h_per_nm_of_width": 4.36, "per_area_of_the_cross_section_per_fOhm_m2": 1.09, "the_bulk's_per_fOhm_m2": 0.798, "over_the_bulk's": 1.36, "quanta_with_the_chemical_potential_shifted_by_eV": {"-0.2": 4.98, "-0.1": 4.68, "+0.1": 4.06, "+0.2": 3.77}, "conductivity_over_the_bulk's_if_all_states_had_one_lifetime": 1.49}}, "density_of_states_at_the_chemical_potential_per_eV_and_atom_of_the_conductor": 0.429, "the_bulk's_density_of_states": 0.354, "work_function_eV": 4.77, "excess_energy_eV_per_atom": 0.643, "excess_energy_per_nominal_surface_J_m2": 1.23}}, "agreement_on_the_conductance_per_area": {"[10-1]": {"range_across_methods_as_percent_of_their_mean": 3, "it_is": "above the bulk's in every method"}, "[1-21]": {"range_across_methods_as_percent_of_their_mean": 3, "it_is": "above the bulk's in every method"}}, "inside_the_film": {"about": "In r²SCAN. The shares of the conductance along [10-1] weigh each state by its projections on the atoms' spheres, which favour d orbitals.", "layers": 3, "spacings_of_the_top_layers_in_the_bulk_and_here_A": [[0.767, 0.598], [0.767, 0.598]], "percent_of_the_conductance_by_layer_from_the_top": [["Si", 12.5], ["Co", 75.0], ["Si", 12.5]]}, "structure_in_r²SCAN": {"repeat_A": [[3.757, 0.0, 0.0], [1.8785, 3.2536, 0.0]], "currents'_directions": {"[10-1]": [1.0, 0.0, 0.0], "[1-21]": [0.0, -1.0, 0.0]}, "atoms_A": [["Si", 3.757, 2.169, 7.652], ["Co", 1.878, 1.085, 8.25], ["Si", 0.0, 0.0, 8.848]]}, "run_times": ["r²SCAN relaxation of a bulk crystal, in VASP, 2 runs (3 atoms): 20 to 49 s each on 16 vCPUs (AMD EPYC).", "r²SCAN bands of a bulk crystal, in VASP (3 atoms): 301 s on 32 vCPUs (AMD EPYC).", "PBEsol relaxation of a bulk crystal, in VASP, 2 runs (3 atoms): 12 to 26 s each on 16 vCPUs (AMD EPYC).", "PBEsol bands of a bulk crystal, in VASP (3 atoms): 138 s on 32 vCPUs (AMD EPYC).", "RPBE relaxation of a bulk crystal, in VASP, 2 runs (3 atoms): 9 to 20 s each on 16 vCPUs (AMD EPYC).", "RPBE bands of a bulk crystal, in VASP (3 atoms): 169 s on 32 vCPUs (AMD EPYC).", "PBEsol relaxation of a film, in VASP, 2 runs (3 atoms): 23 to 61 s each on 16 vCPUs (AMD EPYC).", "r²SCAN relaxation of a film, in VASP (3 atoms): 71 s on 16 vCPUs (AMD EPYC).", "r²SCAN single point of a film, in VASP (3 atoms): 158 s on 16 vCPUs (Intel Xeon).", "r²SCAN bands of a film, in VASP (3 atoms): 330 s on 16 vCPUs (AMD EPYC).", "r²SCAN single point of a bulk crystal, in VASP (3 atoms): 129 s on 16 vCPUs (AMD EPYC).", "PBEsol bands of a film, in VASP (3 atoms): 181 s on 16 vCPUs (AMD EPYC).", "PBEsol single point of a bulk crystal, in VASP (3 atoms): 29 s on 16 vCPUs (AMD EPYC).", "RPBE bands of a film, in VASP (3 atoms): 340 s on 16 vCPUs (AMD EPYC).", "RPBE single point of a bulk crystal, in VASP (3 atoms): 45 s on 16 vCPUs (AMD EPYC)."]}